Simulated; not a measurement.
{"formula": "Ca2Ni2Si", "space_group": "Fdd2", "property": "band gap", "method": {"name": "HSE06, without phonons or spin–orbit coupling", "program": "dft", "known_error": "In our tests HSE06 closed several narrow gaps, of up to 0.3 eV, and an optical one of 0.75 eV. A zero can also be false where the real crystal has a lower symmetry."}, "structure": {"cell": {"a": 9.281, "b": 14.508, "c": 5.521}, "sites": [["Ca", "16b", 0.0827, 0.202, 0], ["Ni", "16b", 0.0944, 0.1278, 0.4909], ["Si", "8a", 0, 0, 0.2862]], "relaxed_in": "r²SCAN", "starting_structure": "a calculated one, made by putting other elements into a structure from the Materials Project or the Crystallography Open Database and relaxing it with the learned potential PET-OMat"}, "values": {"band_gap_eV": 0.0}, "ground_state": {"method": "r²SCAN", "program": "dft", "energy_above_hull_meV_per_atom": 12, "band_gap_eV": 0.0, "magnetic_order": "none"}, "run_times": {"this_property": ["HSE06 single point with band energies (10 atoms, 5×5×5 k-mesh, bands at 14 k-points): 5.0 min on 16 vCPUs (AMD EPYC)."]}}